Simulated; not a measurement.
{"series": "on amorphous SiO₂ with 4.1 OH per nm²: first YL₃ binds at O–H and loses L as HL; and in this step the grafted group loses L as HL to another O–H", "what_changes": "the ligand L", "about": "These values are gathered from the members' own records, and the series may have further members that aren't given here. A pair of members is compared in the methods that have both. The methods disagree on it if two put it in opposite orders, each by more than any stated margin, and it's otherwise too close to tell if one is within that margin. Signs are counted likewise. A percentage is null where the mean size is within the margin. Agreement between methods doesn't show that they're right.", "quantities": [{"quantity": "the barrier from the lowest earlier minimum on the surface to the saddle, in eV", "methods_and_checks": ["Plane-wave PAW DFT on slabs in VASP 6.6.1, with no zero-point terms. A learned potential proposed the structures, r²SCAN+rVV10 converged them, and any other method is a single point on those. This sort of step missed our check against measurements. Against 4 measured apparent activation energies, of silanes with silica's OH and of water with Al–CH₃, with zero-point terms added, r²SCAN+rVV10 was off by 0.27 eV on average (31% of their mean size), and too low in 2. On the same structures the error was 0.26 eV (30%) in HSE06-D3(BJ), 0.28 eV (33%) in rev-vdW-DF2, 0.48 eV (56%) in RPBE. Of 5 differences over 0.3 eV between those cases, r²SCAN+rVV10 had the right sign in 3, and was off by 0.45 eV (55%) on average. One reference was measured in supercritical CO₂, and one is our slope through two measured rates. No barrier of a metal precursor, or on a nitride, was checked. As a rough test of energies, one molecule's ligand exchanges in r²SCAN+rVV10 released this share of a whole cycle's measured heat, which includes the film's condensation: 72% for Al₂O₃. These checks, and any counts of repeated searches, are from calculations in our DFT code, another code. On our DFT code's structures for 81 cases, VASP's barriers and energies differed from that code's by a mean 0.016 eV in r²SCAN+rVV10 (1.4% of their mean size), by 0.009 eV or less in HSE06-D3(BJ) and RPBE (under 1%), and by 0.031 eV in rev-vdW-DF2 (3%). In the 38 quickest of 64 cases that were repeated whole, r²SCAN+rVV10's values differed by a median 0.013 eV (1%). But three of those searches ended with another path or site, and had values up to fourfold, or 1.5 eV, apart. RPBE has no dispersion term, so can put a state that dispersion binds, as it does a large adsorbed molecule, far too high. The methods' agreement is therefore also counted without it. A value “on a cluster” is a hybrid's on the slab, corrected to the named method on a cluster that is cut from it, and so isn't independent of that hybrid's."], "members": [{"member": "Cp", "note": "Its first exchange was kept to paired silanols, and so may be at another site than that exchange's own record has. It lies at whichever site of one amorphous patch its own search chose, so a difference from another member can be that of their sites.", "r²SCAN+rVV10": 0.7, "HSE06-D3(BJ)": 0.84, "rev-vdW-DF2": 0.63, "RPBE": 0.76, "ωB97M-V on a cluster": 0.98}, {"member": "MeCp", "note": "Its own record lists a doubt. Its first exchange was kept to paired silanols, and so may be at another site than that exchange's own record has. Its largest rise ends at a product far above its lowest. It lies at whichever site of one amorphous patch its own search chose, so a difference from another member can be that of their sites.", "r²SCAN+rVV10": 0.72, "HSE06-D3(BJ)": 0.83, "rev-vdW-DF2": 0.66, "RPBE": 0.83, "ωB97M-V on a cluster": 0.95}], "agreement": {"margin": 0.03, "all methods but RPBE and ωB97M-V on a cluster": {"on_each_member's_sign": {"agree": 2, "disagree": 0}, "on_each_pair's_order": {"agree": 0, "disagree": 0, "too_close_to_tell": 1}}, "all methods": {"on_each_member's_sign": {"agree": 2, "disagree": 0}, "on_each_pair's_order": {"agree": 0, "disagree": 0, "too_close_to_tell": 1}}, "HSE06-D3(BJ) against r²SCAN+rVV10": {"on_each_member's_sign": {"agree": 2, "disagree": 0}, "on_each_pair's_order": {"agree": 0, "disagree": 0, "too_close_to_tell": 1}, "mean_difference": 0.125, "mean_absolute_difference_as_percent_of_the_mean_size": 17.6, "mean_absolute_difference_in_changes_between_members_as_percent_of_their_mean_size": null}, "rev-vdW-DF2 against r²SCAN+rVV10": {"on_each_member's_sign": {"agree": 2, "disagree": 0}, "on_each_pair's_order": {"agree": 0, "disagree": 0, "too_close_to_tell": 1}, "mean_difference": -0.065, "mean_absolute_difference_as_percent_of_the_mean_size": 9.2, "mean_absolute_difference_in_changes_between_members_as_percent_of_their_mean_size": null}, "RPBE against r²SCAN+rVV10": {"on_each_member's_sign": {"agree": 2, "disagree": 0}, "on_each_pair's_order": {"agree": 0, "disagree": 0, "too_close_to_tell": 1}, "mean_difference": 0.085, "mean_absolute_difference_as_percent_of_the_mean_size": 12.0, "mean_absolute_difference_in_changes_between_members_as_percent_of_their_mean_size": null}, "ωB97M-V on a cluster against r²SCAN+rVV10": {"on_each_member's_sign": {"agree": 2, "disagree": 0}, "on_each_pair's_order": {"agree": 0, "disagree": 0, "too_close_to_tell": 1}, "mean_difference": 0.255, "mean_absolute_difference_as_percent_of_the_mean_size": 35.9, "mean_absolute_difference_in_changes_between_members_as_percent_of_their_mean_size": null}}}, {"quantity": "the largest rise on the whole way from the reactants to the products, any desorption included, in eV", "methods_and_checks": ["Plane-wave PAW DFT on slabs in VASP 6.6.1, with no zero-point terms. A learned potential proposed the structures, r²SCAN+rVV10 converged them, and any other method is a single point on those. This sort of step missed our check against measurements. Against 4 measured apparent activation energies, of silanes with silica's OH and of water with Al–CH₃, with zero-point terms added, r²SCAN+rVV10 was off by 0.27 eV on average (31% of their mean size), and too low in 2. On the same structures the error was 0.26 eV (30%) in HSE06-D3(BJ), 0.28 eV (33%) in rev-vdW-DF2, 0.48 eV (56%) in RPBE. Of 5 differences over 0.3 eV between those cases, r²SCAN+rVV10 had the right sign in 3, and was off by 0.45 eV (55%) on average. One reference was measured in supercritical CO₂, and one is our slope through two measured rates. No barrier of a metal precursor, or on a nitride, was checked. As a rough test of energies, one molecule's ligand exchanges in r²SCAN+rVV10 released this share of a whole cycle's measured heat, which includes the film's condensation: 72% for Al₂O₃. These checks, and any counts of repeated searches, are from calculations in our DFT code, another code. On our DFT code's structures for 81 cases, VASP's barriers and energies differed from that code's by a mean 0.016 eV in r²SCAN+rVV10 (1.4% of their mean size), by 0.009 eV or less in HSE06-D3(BJ) and RPBE (under 1%), and by 0.031 eV in rev-vdW-DF2 (3%). In the 38 quickest of 64 cases that were repeated whole, r²SCAN+rVV10's values differed by a median 0.013 eV (1%). But three of those searches ended with another path or site, and had values up to fourfold, or 1.5 eV, apart. RPBE has no dispersion term, so can put a state that dispersion binds, as it does a large adsorbed molecule, far too high. The methods' agreement is therefore also counted without it. A value “on a cluster” is a hybrid's on the slab, corrected to the named method on a cluster that is cut from it, and so isn't independent of that hybrid's."], "members": [{"member": "Cp", "note": "Its first exchange was kept to paired silanols, and so may be at another site than that exchange's own record has. It lies at whichever site of one amorphous patch its own search chose, so a difference from another member can be that of their sites.", "r²SCAN+rVV10": 1.69, "HSE06-D3(BJ)": 1.66, "rev-vdW-DF2": 1.56, "RPBE": 0.76, "ωB97M-V on a cluster": 1.7}, {"member": "MeCp", "note": "Its own record lists a doubt. Its first exchange was kept to paired silanols, and so may be at another site than that exchange's own record has. Its largest rise ends at a product far above its lowest. It lies at whichever site of one amorphous patch its own search chose, so a difference from another member can be that of their sites.", "r²SCAN+rVV10": 1.94, "HSE06-D3(BJ)": 1.96, "rev-vdW-DF2": 1.81, "RPBE": 0.83, "ωB97M-V on a cluster": 1.99}], "agreement": {"margin": 0.03, "all methods but RPBE and ωB97M-V on a cluster": {"on_each_member's_sign": {"agree": 2, "disagree": 0}, "on_each_pair's_order": {"agree": 1, "disagree": 0}}, "all methods": {"on_each_member's_sign": {"agree": 2, "disagree": 0}, "on_each_pair's_order": {"agree": 1, "disagree": 0}}, "HSE06-D3(BJ) against r²SCAN+rVV10": {"on_each_member's_sign": {"agree": 2, "disagree": 0}, "on_each_pair's_order": {"agree": 1, "disagree": 0}, "mean_difference": -0.005, "mean_absolute_difference_as_percent_of_the_mean_size": 1.4, "mean_absolute_difference_in_changes_between_members_as_percent_of_their_mean_size": 20.0}, "rev-vdW-DF2 against r²SCAN+rVV10": {"on_each_member's_sign": {"agree": 2, "disagree": 0}, "on_each_pair's_order": {"agree": 1, "disagree": 0}, "mean_difference": -0.13, "mean_absolute_difference_as_percent_of_the_mean_size": 7.2, "mean_absolute_difference_in_changes_between_members_as_percent_of_their_mean_size": 0.0}, "RPBE against r²SCAN+rVV10": {"on_each_member's_sign": {"agree": 2, "disagree": 0}, "on_each_pair's_order": {"agree": 1, "disagree": 0}, "mean_difference": -1.02, "mean_absolute_difference_as_percent_of_the_mean_size": 56.2, "mean_absolute_difference_in_changes_between_members_as_percent_of_their_mean_size": 72.0}, "ωB97M-V on a cluster against r²SCAN+rVV10": {"on_each_member's_sign": {"agree": 2, "disagree": 0}, "on_each_pair's_order": {"agree": 1, "disagree": 0}, "mean_difference": 0.03, "mean_absolute_difference_as_percent_of_the_mean_size": 1.7, "mean_absolute_difference_in_changes_between_members_as_percent_of_their_mean_size": 16.0}}}, {"quantity": "the reaction energy, in eV", "methods_and_checks": ["Plane-wave PAW DFT on slabs in VASP 6.6.1, with no zero-point terms. A learned potential proposed the structures, r²SCAN+rVV10 converged them, and any other method is a single point on those. This sort of step missed our check against measurements. Against 4 measured apparent activation energies, of silanes with silica's OH and of water with Al–CH₃, with zero-point terms added, r²SCAN+rVV10 was off by 0.27 eV on average (31% of their mean size), and too low in 2. On the same structures the error was 0.26 eV (30%) in HSE06-D3(BJ), 0.28 eV (33%) in rev-vdW-DF2, 0.48 eV (56%) in RPBE. Of 5 differences over 0.3 eV between those cases, r²SCAN+rVV10 had the right sign in 3, and was off by 0.45 eV (55%) on average. One reference was measured in supercritical CO₂, and one is our slope through two measured rates. No barrier of a metal precursor, or on a nitride, was checked. As a rough test of energies, one molecule's ligand exchanges in r²SCAN+rVV10 released this share of a whole cycle's measured heat, which includes the film's condensation: 72% for Al₂O₃. These checks, and any counts of repeated searches, are from calculations in our DFT code, another code. On our DFT code's structures for 81 cases, VASP's barriers and energies differed from that code's by a mean 0.016 eV in r²SCAN+rVV10 (1.4% of their mean size), by 0.009 eV or less in HSE06-D3(BJ) and RPBE (under 1%), and by 0.031 eV in rev-vdW-DF2 (3%). In the 38 quickest of 64 cases that were repeated whole, r²SCAN+rVV10's values differed by a median 0.013 eV (1%). But three of those searches ended with another path or site, and had values up to fourfold, or 1.5 eV, apart. RPBE has no dispersion term, so can put a state that dispersion binds, as it does a large adsorbed molecule, far too high. The methods' agreement is therefore also counted without it. A value “on a cluster” is a hybrid's on the slab, corrected to the named method on a cluster that is cut from it, and so isn't independent of that hybrid's."], "members": [{"member": "Cp", "note": "Its first exchange was kept to paired silanols, and so may be at another site than that exchange's own record has. It lies at whichever site of one amorphous patch its own search chose, so a difference from another member can be that of their sites.", "r²SCAN+rVV10": 1.23, "HSE06-D3(BJ)": 1.39, "rev-vdW-DF2": 1.21, "RPBE": 0.68}, {"member": "MeCp", "note": "Its own record lists a doubt. Its first exchange was kept to paired silanols, and so may be at another site than that exchange's own record has. Its largest rise ends at a product far above its lowest. It lies at whichever site of one amorphous patch its own search chose, so a difference from another member can be that of their sites.", "r²SCAN+rVV10": 1.24, "HSE06-D3(BJ)": 1.42, "rev-vdW-DF2": 1.24, "RPBE": 0.57}], "agreement": {"margin": 0.03, "all methods but RPBE": {"on_each_member's_sign": {"agree": 2, "disagree": 0}, "on_each_pair's_order": {"agree": 0, "disagree": 0, "too_close_to_tell": 1}}, "all methods": {"on_each_member's_sign": {"agree": 2, "disagree": 0}, "on_each_pair's_order": {"agree": 0, "disagree": 0, "too_close_to_tell": 1}}, "HSE06-D3(BJ) against r²SCAN+rVV10": {"on_each_member's_sign": {"agree": 2, "disagree": 0}, "on_each_pair's_order": {"agree": 0, "disagree": 0, "too_close_to_tell": 1}, "mean_difference": 0.17, "mean_absolute_difference_as_percent_of_the_mean_size": 13.8, "mean_absolute_difference_in_changes_between_members_as_percent_of_their_mean_size": null}, "rev-vdW-DF2 against r²SCAN+rVV10": {"on_each_member's_sign": {"agree": 2, "disagree": 0}, "on_each_pair's_order": {"agree": 0, "disagree": 0, "too_close_to_tell": 1}, "mean_difference": -0.01, "mean_absolute_difference_as_percent_of_the_mean_size": 0.8, "mean_absolute_difference_in_changes_between_members_as_percent_of_their_mean_size": null}, "RPBE against r²SCAN+rVV10": {"on_each_member's_sign": {"agree": 2, "disagree": 0}, "on_each_pair's_order": {"agree": 0, "disagree": 0, "too_close_to_tell": 1}, "mean_difference": -0.61, "mean_absolute_difference_as_percent_of_the_mean_size": 49.4, "mean_absolute_difference_in_changes_between_members_as_percent_of_their_mean_size": null}}}]}